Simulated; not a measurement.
{"formula": "LiI", "space_group": "P6_3mc", "property": "Pockels effect", "method": {"name": "r²SCAN perturbation theory for χ⁽²⁾, the Raman tensors and the Born charges, and r²SCAN+rVV10 finite displacements for the vibrations at Γ, in a clamped cell at 0 K and at low optical frequency", "program": "The DFT code, with our own scripts for combining those by Veithen, Gonze and Ghosez's formula", "known_error": "In our tests on ten bulk crystals with gaps over 1.5 eV in r²SCAN, a main entry was typically 16% from the measured one and 0.6 to 1.3 times it, but three or four times off against films of AlN and GaN, and other entries were rougher."}, "notes": ["r is in Voigt's notation, with x along a and z along c. Symmetry gives the entries that aren't listed, and all change sign in the inverted crystal.", "Each largest value is over all polarisations of the light and directions of the field. The field's sense, which isn't given, is the one that makes r positive, and its parts' signs follow that.", "A field E changes the refractive index n by −n³rE/2.", "The values leave out spin–orbit coupling.", "The remaining notes are on the crystal's structure and ground state.", "The gap of a halide in r²SCAN+rVV10 is typically 25 to 35% too narrow, by our tests.", "With spin–orbit coupling a gap in r²SCAN+rVV10 is usually too narrow, so it needn't be nearer the real one than the gap without."], "structure": {"cell": {"a": 4.503, "c": 7.311}, "sites": [["Li", "2b", "1/3", "2/3", 0], ["I", "2b", "1/3", "2/3", 0.377]], "relaxed_in": "r²SCAN+rVV10", "starting_structure": "a calculated one from the Materials Project"}, "values": {"largest_r_pm_per_V": 1.29, "largest_n3r_pm_per_V": 7.01, "largest_n3r_over_the_permittivity_along_the_field_pm_per_V": 1.43, "of_the_largest_r": {"light_polarised": "along c", "field": "along c", "electrons_part_pm_per_V": 0.06, "ions_part_pm_per_V": 1.23, "clamped_permittivity_along_the_field": 4.9, "vibrations_that_give_most": [{"frequency_cm-1": 267, "part_pm_per_V": 1.23, "kinetic_energy": "95% on Li"}]}, "r_pm_per_V": {"r33": 1.29, "r13": -0.43, "r51": -0.35}, "electrons_parts_pm_per_V": {"r33": 0.06, "r13": 0.05, "r51": 0.05}, "ions_parts_pm_per_V": {"r33": 1.23, "r13": -0.48, "r51": -0.4}, "refractive_indices_for_light_polarised": {"across c": 1.749, "along c": 1.757}}, "measured": ["Measured on LiI (NaCl type, Fm-3m): refractive index 1.96 (single crystal, at 470 nm).", "Measured on LiI (Fm-3m): refractive index 1.955 (at 589 nm, 298 K)."], "ground_state": {"method": "r²SCAN+rVV10", "program": "dft", "energy_above_hull_meV_per_atom": 0, "magnetic_order": "none"}, "notes_on_the_results": {"notes": ["The electrons' response keeps r²SCAN's own gap, which is about 5.1 eV on its k-mesh, though a mesh can miss the band edges. The cell is clamped, as above its acoustic resonances, so the part that a piezoelectric strain adds is left out.", "The product n³r is largest for about the same light and field as r.", "The ratio of n³r to the clamped permittivity along the field is largest for about the same light and field as r."]}, "run_times": {"this_property": ["r²SCAN DFPT Raman tensors and χ⁽²⁾ with their ground state (4 atoms, 48 k-points, 245-point k-mesh for the density and further k-points of its own for the field's response): 22 s on 16 vCPUs (AMD EPYC).", "r²SCAN+rVV10 finite-difference Γ-point phonons with their ground state (4 atoms, 100 k-points): 15 s on 4 vCPUs (AMD EPYC 9R45).", "r²SCAN DFPT permittivity and Born charges with their ground state (4 atoms, 100 k-points, further k-points of its own for the field's response): 14 s on 4 vCPUs (Intel Xeon Platinum 8488C).", "Together these used 7.8 vCPU-minutes."]}}